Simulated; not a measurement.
{"formula": "CaCeCuS4", "space_group": "P2_1/m", "property": "magnetic ground state among collinear orders", "method": {"name": "r²SCAN", "program": "dft", "known_error": "On compounds of Ce, Yb and the actinides in our tests, it told rightly whether a magnet has a net moment or is an antiferromagnet in 29 of 41, and gave moments to 30 of 43 that have no magnetic order. Its competing phases and elements may have used any of our builds. Put on one zero, their energies agreed within 0.13 meV per atom in nine of ten, but about one magnetic run in fifty ended in another state."}, "notes": ["The moments are spins alone, and a site's is that within a sphere whose radius is about 0.4 of its atom's shortest bond.", "r²SCAN leaves the 4f electron of trivalent Ce at the Fermi level, which can make an insulator a metal. A partly filled 4f shell has several states in r²SCAN, and a calculation can end in one that is up to 0.1 eV per atom above the lowest."], "caution": "Some of these results are doubtful; see the notes after them.", "structure": {"cell": {"a": 6.766, "b": 5.52, "c": 8.055, "beta": 107.27}, "sites": [["Ca", "2e", 0.2206, 0.25, 0.4347], ["Ce", "2e", 0.2355, 0.25, 0.9334], ["Cu", "2e", 0.7453, 0.25, 0.8104], ["S", "2e", 0.9231, 0.25, 0.0949], ["S", "2e", 0.9354, 0.25, 0.6238], ["S", "4f", 0.4837, 0.5158, 0.7532]], "relaxed_in": "r²SCAN", "starting_structure": "a calculated one from the Alexandria database"}, "values": {"magnetic_order": "antiferromagnetic", "kind_of_order_is_decided_in_this_method": true, "net_moment_μB_per_formula_unit": 0.0, "site_moments_μB": {"Ce": [0.27, -0.27]}, "list_of_orders": [{"order": "the ground state's order (spins opposed in half of the Ce–Ce pairs at 4.37 Å and all at 5.56 Å)", "energy_meV_per_magnetic_atom": -6.9}, {"order": "no moments", "energy_meV_per_magnetic_atom": 0}]}, "ground_state": {"method": "r²SCAN", "program": "dft", "energy_above_hull_meV_per_atom": 67}, "notes_on_the_results": {"notes": ["By their coarse meshes of k-points, the list's energies can be several meV off.", "Spins are opposed in half of the Ce–Ce pairs at 4.39 Å and in half at 4.58 Å. The spins form (010) layers 2.8 Å apart, two up and two down. Only some starts reach its moments, and DFT often gives such a metal moments that the real one lacks, so this one's may not be real.", "This is the lowest state found from 12 collinear starts. The list's distances and energies, per Ce, are from rougher runs with fewer k-points, on the structure relaxed from parallel spins. With the two compared states relaxed and with the full k-points, this state lies 5.4 meV per Ce below the state without moments."]}}